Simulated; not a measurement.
{"formula": "YSc2N3", "space_group": "P-3m1", "property": "point defect", "of": {"defect": "Sc on Y's site"}, "method": {"name": "r²SCAN supercell at one k-point, searched from several starting structures in PBEsol, relaxed in VASP, given its energies by single points in our DFT code, corrected for its size, and set against HSE06's band edges", "program": "VASP 6.6.1 for the supercells' structures, with our DFT code for their energies, our DFT code for the band edges and the permittivity, and pydefect 0.10.1 for the correction", "known_error": "This sort of defect wasn't checked systematically, but donors' levels deeper than 0.1 eV were 0.4 eV from measured ones on average, and anion vacancies' 0.6 eV; formation energies were 0.5 eV off for Schottky and Frenkel pairs, nearly all in halides, and a like calculation of neutral oxygen vacancies was 0.8 eV off. All those tests but the oxygen vacancies' had VASP's energies for the supercells, and not our DFT code's. The cells weren't relaxed again in our DFT code, which would usually change the energies only slightly."}, "notes": ["Where Sc has a partly filled d or f shell, its levels are less sure, since r²SCAN misplaces such a shell.", "An electron that might trap itself beside it wasn't sought. Only the nearest neighbours are listed, so longer bonds may be left out."], "caution": "Some of these results are doubtful; see the notes after them.", "structure": {"cell": {"a": 3.278, "c": 8.029}, "sites": [["Y", "1a", 0, 0, 0], ["Sc", "2d", "1/3", "2/3", 0.3404], ["N", "1b", 0, 0, 0.5], ["N", "2d", "1/3", "2/3", 0.8198]], "relaxed_in": "r²SCAN", "starting_structure": "a calculated one from the Open Quantum Materials Database"}, "values": {"host_band_gap_eV": 0.91, "stable_charges": [0], "transition_levels": [], "formation_energy_with_fermi_level_at_valence_band_top_eV": {"0": -0.08}, "formation_energy_with_fermi_level_in_mid_gap_eV": -0.08, "growth_for_these_energies": {"favours_the_defect": "most", "chemical_potentials_from_elements_at_0_K_eV": {"Sc": -3.33, "Y": -2.89}, "in_equilibrium_with": ["the phases into which the crystal would decompose, in its place", "solid ScN from the Materials Project", "solid YN from the Materials Project"]}}, "ground_state": {"method": "r²SCAN", "program": "our DFT code", "energy_above_hull_meV_per_atom": 54, "magnetic_order": "none"}, "notes_on_the_results": {"notes": ["Charges from +2 to −2 were calculated, in a supercell of 54 atoms whose images lie 9.8 Å apart. There, at one mean-value k-point, away from Γ, VASP relaxed 15 defect structures with PBEsol, and then, with r²SCAN, the best at each charge that the defect held. A relaxation stops, often at its first step in the second functional, once it is predicted to gain under 4 meV more in the first or 8 meV in the second, and that gain is counted. One that runs out of steps may have up to 50 meV left. The size correction (after Kumagai and Oba) uses a static permittivity of 59.", "Aligned by the mean electrostatic potential, HSE06's valence-band top lies 0.42 eV below r²SCAN's, and its conduction-band bottom 0.13 eV above r²SCAN's, whose gap is 0.36 eV with the supercell's settings. Unless it is said below, a deep level stays put while those edges move, so its depth changes by that edge's shift.", "The formation energies and levels are from single points in our DFT code with r²SCAN, at the same k-point, on the structures that VASP relaxed: the perfect cell's and the defect's at charges of +2 and 0. The elements' energies are our DFT code's too, as the chemical potentials are. The structures, the spins and the orbitals that decide which states count are VASP's. So are r²SCAN's own gap and band edges above.", "The defect is neutral at every Fermi level, with no level in the gap.", "At a charge of 0, it has 6 N at 2.31 Å, where Y had 6 N at 2.38 Å.", "These energies put the crystal 54 meV per atom above its competing phases of other formulas, so it is taken as level with them, which narrows the chemical potentials' range or fixes them.", "With the Fermi level at the valence-band top, the formation energy is 2.33 eV at a charge of +2. By these runs that charge is never stable, and in a larger cell the defect may not keep it.", "N₂ is taken as no richer than at 1000 K and 1 bar, and all else is at 0 K. No growth is in equilibrium with so unstable a crystal. Its own atoms' chemical potentials are on average 0.05 eV higher than those that are used, and one element's may be many times that, which would shift the formation energies, but not the levels. When neutral it costs about nothing, so it mixes freely with the host.", "The remaining notes are on the crystal's structure and ground state.", "In r²SCAN, a gap as narrow as this crystal's is often half the real one, or less."]}, "run_times": {"this_property": ["Our DFT code, r²SCAN single point, 4 runs: from 7 s (6 atoms, 144 k-points) to 33 s (54 atoms, 1 k-point) on 4 vCPUs (Intel Xeon), summing to 1.7 min.", "Our DFT code, HSE06 single point with band energies (6 atoms, 243 k-points, bands at 1 k-point): 19 s on 16 vCPUs (AMD EPYC).", "Our DFT code, r²SCAN single point with band energies (6 atoms, 243 k-points, bands at 4 k-points): 4 s on 4 vCPUs (Intel Xeon 6975P-C).", "Our DFT code, r²SCAN DFPT Γ-point phonons, permittivity and Born charges with their ground state (6 atoms, 400 k-points, 1,176-point k-mesh for the density and further k-points of its own for the field's response): 26 s on 16 vCPUs (AMD EPYC).", "pydefect, finite-size charge corrections, 13 runs: 2 to 4 s each on 4 vCPUs (Intel Xeon), summing to 31 s.", "Its runs, timed or not, include those on the perfect crystal, and any on an element, but not those behind its hull of competing phases."]}}